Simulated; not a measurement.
{"formula": "UOTe", "space_group": "P4/nmm", "property": "magnetic ground state among collinear orders", "method": {"name": "r²SCAN", "program": "dft", "known_error": "On compounds of Ce, Yb and the actinides in our tests, it told rightly whether a magnet has a net moment or is an antiferromagnet in 29 of 41, and gave moments to 30 of 43 that have no magnetic order."}, "notes": ["The moments are spins alone, and a site's is that within a sphere whose radius is about 0.4 of its atom's shortest bond.", "The values with spin–orbit coupling rest on a further run, with no atom moved and the spins started along c. All the others leave it out.", "The polarisation is averaged over about 0.1 eV.", "A partly filled 5f shell has several states in r²SCAN, and a calculation can end in one that is up to 0.1 eV per atom above the lowest, with another gap and another ranking of the magnetic orders. In our tests, r²SCAN's volumes for metals with moments on uranium ran from 4% too small to 7% too large.", "The moments on uranium are the spins alone, without the orbital moment, which opposes the spin and is usually as large or larger. The real moments on uranium, and their order, may be quite different, and in many such metals they vanish.", "Without a U, r²SCAN can turn an insulating oxide or halide with moments into a metal.", "r²SCAN can give a metal moments that are too large, or that the real one lacks, and can choose the wrong order."], "caution": "Some of these results are doubtful; see the notes after them.", "values": {"magnetic_order": "ferromagnetic", "kind_of_order_is_decided_in_this_method": true, "net_moment_μB_per_formula_unit": 2.02, "magnetisation_T": 0.38, "site_moments_μB": {"U": 1.79, "O": -0.05, "Te": -0.1}, "spin_polarisation_at_fermi_level_percent": 65, "with_spin_orbit": {"sizes_of_spin_moments_μB": {"U": 1.68}, "net_spin_moment_μB_per_formula_unit": 1.95}, "without_it_on_the_same_k_points": {"sizes_of_spin_moments_μB": {"U": 1.79}, "net_spin_moment_μB_per_formula_unit": 2.02}, "list_of_orders": [{"order": "parallel spins", "energy_meV_per_magnetic_atom": 0}, {"order": "spins opposed in none of the U–U pairs at 3.77 Å, none at 4.04 Å and all at 5.90 Å", "energy_meV_per_magnetic_atom": 5.9}, {"order": "spins opposed in all of the U–U pairs at 3.77 Å, none at 4.04 Å and none at 5.90 Å", "energy_meV_per_magnetic_atom": 6.4}, {"order": "spins opposed in all of the U–U pairs at 3.77 Å, none at 4.04 Å and all at 5.90 Å", "energy_meV_per_magnetic_atom": 13.0}]}, "measured": ["The measured magnetic order is antiferromagnetic, in a down-up-up-down pattern that doubles the cell, at 5 K, by neutron diffraction, on coaligned single crystals (Rehfuss et al., arXiv:2606.06678, 2026).", "A real order can be non-collinear, or repeat over a longer distance than any of the few arrangements that are calculated.", "Measured: ordered moment 2 μB (PbFCl type, for U).", "Measured: ordered moment 2.7 μB (for U, 78 K).", "Measured: ordered moment 2.1 μB (for U, neutron diffraction)."], "structure": {"origin_choice": 2, "cell": {"a": 4.035, "c": 7.634}, "sites": [["U", "2c", 0.25, 0.25, 0.1618], ["O", "2a", 0.75, 0.25, 0], ["Te", "2c", 0.25, 0.25, 0.6388]], "relaxed_in": "r²SCAN", "starting_structure": "a measured one from the Crystallography Open Database"}, "ground_state": {"method": "r²SCAN", "program": "dft", "energy_above_hull_meV_per_atom": 0}, "notes_on_the_results": {"notes": ["By their coarse meshes of k-points, the list's energies can be several meV off.", "The pairs that Te bridges at over 140° are U–Te–U at 7.63 Å (180°).", "This is the lowest state found from eight collinear starts. The list's distances and energies, per U, are from rougher runs with fewer k-points, on the structure relaxed from parallel spins. With the full k-points, and relaxed only where that promised a gain, the best other state lies 5.9 meV per U higher. The list leaves out further states, from +14.0 up.", "It isn't a half-metal: the minority spin has a gap of 0.63 eV, but the Fermi level lies 0.17 eV below it. DFT can miss strong correlation in the 5f bands of uranium, so the real states at the Fermi level may be quite different.", "Spin–orbit coupling takes the ground state's density of states at the Fermi level from 0.23 to 0.17 per eV per atom."]}}